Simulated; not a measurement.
{"formula": "CsPbI3", "space_group": "Pnma", "property": "the gap in a hybrid made for molecules, with unscreened exchange at long range", "method": {"name": "a long-range corrected hybrid, starting from the crystal as relaxed in r²SCAN+rVV10", "program": "dft", "settings": {"hybrid": "CAM-B3LYP"}, "run_in": "CAM-B3LYP", "as_run": ["The DFT code calculated the crystal as relaxed in r²SCAN+rVV10, with no atom moved, in CAM-B3LYP, which has 19% exact exchange at short range and 65% at long range, with parameters fitted to molecules."], "in_general": "CAM-B3LYP (Yanai et al., 2004) and LC-ωPBE (Vydrov and Scuseria, 2006) lack a crystal's screening. Spin–orbit coupling and zero-point motion are left out. Allowing for those, in our tests CAM-B3LYP's gaps were 1 to 3 eV too wide in semiconductors and main-group oxides, and LC-ωPBE's 4 to 5, reaching 5 and 7 with partly filled d shells. CAM-B3LYP was within about 1 eV in alkali halides and alkaline-earth fluorides. The DFT code gives the levels and the moments. Our own scripts find the band edges, taking levels between the k-mesh's points from a like hybrid of shorter range.", "caveats": ["Spin–orbit coupling, which is left out, may narrow this gap. In our tests on 186 insulators with lead, pooled over methods from PBE and r²SCAN to hybrids and G₀W₀, it took 0.3 eV off the gap in the median, and up to 1.4.", "Two forms have this group. This is the yellow one, and the black perovskite is calculated apart."]}, "notes": ["The DFT code calculated the crystal as relaxed in r²SCAN+rVV10, with no atom moved, in CAM-B3LYP, which has 19% exact exchange at short range and 65% at long range, with parameters fitted to molecules."], "values": {"band_gap_by_CAM-B3LYP_in_eV": 5.72}, "structure": {"cell": {"a": 10.448, "b": 4.789, "c": 17.746}, "sites": [["Cs", "4c", 0.0836, 0.25, 0.1715], ["Pb", "4c", 0.3396, 0.25, 0.9391], ["I", "4c", 0.1999, 0.25, 0.7862], ["I", "4c", 0.3385, 0.25, 0.5022], ["I", "4c", 0.4669, 0.25, 0.1142]], "relaxed_in": "r²SCAN+rVV10", "starting_structure": "a measured one from the Crystallography Open Database"}, "notes_on_the_results": {"notes": ["Band gap (CAM-B3LYP): 5.72 eV, indirect, from a point near k = (0, 0.17, 0) to the zone-boundary point k = (0.5, 0, 0.5). The least direct gap is 5.78 eV, at a point near k = (0.39, 0, 0). Spin–orbit coupling, which is left out, may narrow this gap. In our tests on 186 insulators with lead, pooled over methods from PBE and r²SCAN to hybrids and G₀W₀, it took 0.3 eV off the gap in the median, and up to 1.4. r²SCAN+rVV10's own gap is 2.82 eV, and its least direct gap is 2.87 eV. Here k is in the reciprocal axes of the conventional cell."]}, "run_times": {"this_calculation": ["CAM-B3LYP single point (20 atoms, 10 k-points): 2.0 min on 32 vCPUs (AMD EPYC).", "The DFT code, double-range-separated hybrid single point with band energies (20 atoms, 10 k-points, bands at 9 k-points): 7.8 min on 32 vCPUs (Intel Xeon).", "Together these used 5.3 vCPU-hours."]}}